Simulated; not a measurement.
{"formula": "C10H22MgO2", "space_group": "C2/c", "property": "orbital make-up of the electronic states", "method": {"name": "r²SCAN+rVV10, with Löwdin's projections of the states", "program": "our DFT code", "known_error": "In our tests on 61 crystals, our DFT code and VASP agreed within 0.05 eV on a centre and 1 point on a share nine times in ten, but another choice of orbitals often changes a share by 10 to 60% of itself, and typically moves a centre by 0.1 eV, or by 0.3 for an early metal's d and 0.7 for a metal's p."}, "notes": ["Our DFT code projects the states on free atoms' orbitals, made orthogonal by Löwdin's method, and our own script averages over energy, so counts and shares are approximate.", "A shell's centre is the mean energy of the middle 80% of its filled states, over all its element's atoms, and its marks are the means around their 10% and 90% points. Its count includes its share of the bonds, so a formally empty shell has one too.", "What a shell has below the lowest energy that is counted, as in the 2s bands of N, O and F, is left out, so its count can be short.", "Energies are from the valence-band top, and states are counted down to −12 eV. A shell may have gaps between its marks, so its centre is a mean and needn't be a level. Weight in a distant band can pull a mark far out, and the centre too.", "The shares of the highest filled and the lowest empty state are means over any states that are degenerate with them. Those within 0.3 eV can differ, since a flatter band nearby can outweigh that state.", "The remaining notes are on the crystal's structure and ground state.", "The gap in r²SCAN+rVV10 is typically 20 to 30% too narrow, by our tests."], "caution": "Some of these results are doubtful; see the notes after them.", "structure": {"cell": {"a": 13.954, "b": 7.131, "c": 12.205, "beta": 110.36}, "sites": [["Mg", "4e", 0, 0.2077, 0.25], ["H", "8f", 0.068, 0.2132, 0.5961], ["H", "8f", 0.0652, 0.392, 0.8344], ["H", "8f", 0.084, 0.529, 0.6254], ["H", "8f", 0.1127, 0.1512, 0.9886], ["H", "8f", 0.1329, 0.4852, 0.4633], ["H", "8f", 0.1491, 0.0272, 0.6732], ["H", "8f", 0.1567, 0.0781, 0.4704], ["H", "8f", 0.1873, 0.3164, 0.15], ["H", "8f", 0.2125, 0.279, 0.3544], ["H", "8f", 0.1986, 0.3726, 0.8939], ["H", "8f", 0.2084, 0.5478, 0.2038], ["C", "8f", 0.082, 0.0619, 0.5976], ["C", "8f", 0.0959, -0.0011, 0.4861], ["C", "8f", 0.1349, 0.4737, 0.8776], ["C", "8f", 0.1433, 0.3577, 0.304], ["C", "8f", 0.1566, 0.4259, 0.1913], ["O", "8f", 0.0038, 0.0338, 0.3877]], "relaxed_in": "r²SCAN+rVV10", "starting_structure": "a measured one from the Crystallography Open Database"}, "values": {"filled_shells": {"H 1s": {"electrons_per_atom": 0.7, "centre_eV": -6.02, "lower_mark_eV": -9.8, "upper_mark_eV": -3.1}, "C 2p": {"electrons_per_atom": 3.1, "centre_eV": -5.83, "lower_mark_eV": -9.4, "upper_mark_eV": -2.1}, "O 2p": {"electrons_per_atom": 4.2, "centre_eV": -6.4, "lower_mark_eV": -9.6, "upper_mark_eV": -3.1}}, "shares_within_0.3_eV_of_the_valence_band_top_percent": {"C 2p": 72, "H 1s": 16, "the rest": 13}, "shares_within_0.3_eV_of_the_conduction_band_bottom_percent": {"C 2p": 34, "H 1s": 17, "O 2p": 4, "the rest": 45}, "shares_of_the_highest_filled_state_percent": {"C 2p": 72, "H 1s": 16, "the rest": 12}, "shares_of_the_lowest_empty_state_percent": {"C 2p": 35, "H 1s": 14, "O 2p": 4, "the rest": 48}}, "ground_state": {"method": "r²SCAN+rVV10", "program": "our DFT code", "energy_above_hull_meV_per_atom": 246, "magnetic_order": "none"}, "notes_on_the_results": {"notes": ["The rest of the states lies in shells that aren't named, such as most elements' outer s, or in no orbital, as between the atoms. At the conduction-band bottom it is so large that the named shells are a poor description. Most metals' empty p shells aren't projected on, so their neighbours' counts and shares take in part of that weight.", "The remaining notes are on the crystal's structure and ground state.", "Its volume ends 6% smaller than in the measured structure from which it began. The calculation leaves out thermal and zero-point expansion."]}, "run_times": {"this_property": ["Our DFT code, r²SCAN+rVV10 single point with density of states (70 atoms, 48 k-points, 405-point k-mesh for the density of states): 71 s on 16 vCPUs (AMD EPYC)."]}}